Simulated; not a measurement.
{"formula": "HfN", "space_group": "Fm-3m", "property": "dilute substitutional solute", "of": {"solute": "Zn"}, "method": {"name": "r²SCAN supercell, relaxed in a fixed cell and corrected for its strain", "program": "dft", "known_error": "In pure non-magnetic metals, plain r²SCAN missed 22 measured heats of solution by 0.13 eV on average and up to 0.5, 32 changes of volume by 0.6 Å³ and up to 3.8, with transition metals' the worst, and 18 bindings with a vacancy by 0.07 eV and up to 0.2, and all three heats at saturation were 0.3 to 0.7 eV too high; no compound was checked."}, "notes": ["One atom of Zn took the place of one of Hf or N in a supercell of 54 atoms that repeats every 9.6 Å, and the atoms were relaxed in the fixed cell. Each of two unlike sites was calculated.", "No site between the atoms was calculated. Each relaxation kept its starting symmetry, so a lower form with less would have been missed. Zero-point motion and the entropy of vibrations are left out.", "The values leave out spin–orbit coupling.", "The remaining notes are on the crystal's structure and ground state.", "A real form can lie above another if it is made at high pressure or temperature. DFT can also misrank two forms, as r²SCAN puts rutile above anatase, and hcp Co above bcc."], "caution": "The crystal's structure or ground state is in some doubt; see the notes after the results.", "values": {"replaces": "Hf", "heat_of_solution_from_its_element_eV": 2.05, "chemical_potential_of_the_replaced_atom_for_that_heat_from_its_element_eV": -1.16, "heat_of_solution_at_saturation_eV": 2.08, "change_of_volume_Å3_per_solute_atom": -1.8}, "structure": {"cell": {"a": 4.525}, "sites": [["Hf", "4a", 0, 0, 0], ["N", "4b", 0.5, 0.5, 0.5]], "relaxed_in": "r²SCAN", "starting_structure": "a measured one from the Crystallography Open Database"}, "ground_state": {"method": "r²SCAN", "program": "dft", "energy_above_hull_meV_per_atom": 39, "magnetic_order": "none"}, "notes_on_the_results": {"notes": ["Its heat of solution on Hf is 2.05 eV, counted from hcp Zn (space group P6_3/mmc). That is for the growth of the host that favours the solute most, with a chemical potential, counted from the element at 0 K, of −1.16 eV for Hf, in equilibrium with solid Hf₁₁N₁₂ from OQMD. It would be 3.60 eV on N, in the growth that favours each. So those differences aren't site preferences. In a growth in which the host is poorest in Hf, the Zn prefers the site of Hf to that of N by 2.18 eV. In a growth in which the host is poorest in N, the Zn prefers the site of Hf to that of N by 0.92 eV. At saturation the heat on Hf is 2.08 eV, with chemical potentials, counted from the elements at 0 K, of −0.03 eV for Zn and −1.16 eV for Hf, in equilibrium with solid Hf₁₁N₁₂ from OQMD and solid Hf₅Zn₃₉ (structure by analogy). That heat depends on how stable solid Hf₁₁N₁₂ and solid Hf₅Zn₃₉ really are, for which only a predicted structure was used. The higher that is, the less dissolves.", "Relaxing moves the nearest atoms: 6 N by 0.01 Å inwards on average. By the cell's stress and the host's bulk modulus, each atom of Zn would shrink the crystal by 1.8 Å³, or 16% of a mean atom's volume. No moment was put on the solute.", "The remaining notes are on the crystal's structure and ground state.", "The crystal lies 39 meV per atom above another structure of this formula, one from OQMD in space group P6_3/mmc."]}, "run_times": {"this_property": ["Choice of a supercell: 3 s on 16 vCPUs (AMD EPYC).", "r²SCAN single point, 3 runs (2 atoms, 18×18×18 k-mesh): 5 to 7 s each on 4 vCPUs (AMD EPYC), summing to 17 s.", "r²SCAN single point, 2 runs (54 atoms, 6×6×6 k-mesh): 30 to 32 s each on 16 vCPUs (AMD EPYC).", "r²SCAN relaxation in a fixed cell, 4 runs (54 atoms, 3×3×3 k-mesh): from 14 s to 21 s (both of those: 4 steps) on 16 vCPUs (AMD EPYC), summing to 73 s.", "Together these used 38 vCPU-minutes.", "Its runs, timed or not, include those on the perfect crystal, but not any shared ones behind its elements' energies and its competing phases."]}}